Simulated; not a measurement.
{"formula": "ThHf2N4", "space_group": "Cmcm", "property": "band gap", "method": {"name": "HSE06, without phonons or spin–orbit coupling, but for the values that name the coupling", "program": "dft", "known_error": "In our tests on 27 semiconductors to which it gave under 1 eV, HSE06 missed the measured gap by 0.2 eV on average."}, "notes": ["HSE06's band edges were sought on its k-mesh, at points where the ground state's bands lie at or near their edges, and where its own levels pointed to a narrower gap. So a place that symmetry doesn't fix is usually taken from those bands, and is only rough.", "The change that spin–orbit coupling makes to the gap is from HSE06 made self-consistent with it.", "Coordinates of k are in the reciprocal axes of the conventional cell."], "caution": "The crystal's structure or ground state is in some doubt; see the notes after the results.", "values": {"band_gap_eV": 0.44, "gap_type": "indirect", "valence_top_at": "Γ", "conduction_bottom_at": "zone-boundary point k = (0, 1, 0)", "least_direct_gap_eV": 0.91, "least_direct_gap_at": "near k = (0, 0.77, 0)", "band_gap_with_spin_orbit_eV": 0.42, "least_direct_gap_with_spin_orbit_eV": 0.9}, "structure": {"cell": {"a": 3.259, "b": 10.634, "c": 10.735}, "sites": [["Th", "4c", 0, 0.1096, 0.25], ["Hf", "8f", 0, 0.3661, 0.067], ["N", "4a", 0, 0, 0], ["N", "4c", 0, 0.4514, 0.25], ["N", "8f", 0, 0.2666, 0.6119]], "relaxed_in": "r²SCAN", "starting_structure": "a calculated one from the Open Quantum Materials Database"}, "ground_state": {"method": "r²SCAN", "program": "dft", "energy_above_hull_meV_per_atom": 0, "band_gap_eV": 0.0, "band_gap_with_spin_orbit_eV": 0.0, "magnetic_order": "none"}, "notes_on_the_results": {"notes": ["The remaining notes are on the crystal's structure and ground state.", "The ground state's bands, in r²SCAN, touch or overlap only slightly, and that functional can close a real gap."]}, "run_times": {"this_property": ["HSE06 single point with band energies, 6 runs (14 atoms): from 15 s (40 k-points, bands at 3 k-points) to 73 s (96 k-points, bands at 7 k-points) on 16 vCPUs, summing to 3.3 min.", "HSE06+SOC single point with band energies, 2 runs (14 atoms, 96 k-points): 3.2 min (bands at 1 k-point) and 3.6 min (bands at 6 k-points) on 32 vCPUs (AMD EPYC).", "Together these used 4.5 vCPU-hours."]}}